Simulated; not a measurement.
{"formula": "C8H16BaN4O9S2", "space_group": "P-1", "property": "band gap", "method": {"name": "HSE06, without phonons or spin–orbit coupling, but for the values that name the coupling", "program": "dft", "known_error": "In our tests on 150 semiconductors to which it gave 1 to 4 eV, HSE06 missed the measured gap by 0.3 eV on average, and was up to about 1 eV too narrow in ionic ones."}, "notes": ["Coordinates of k are in the reciprocal axes of the conventional cell."], "caution": "The crystal's structure or ground state is in some doubt; see the notes after the results.", "structure": {"cell": {"a": 8.973, "b": 9.438, "c": 10.09, "alpha": 102.54, "beta": 98.87, "gamma": 104.69}, "sites": [["Ba", "2i", 0.1981, 0.006, 0.1336], ["C", "2i", 0.1773, 0.7171, 0.3359], ["C", "2i", 0.1994, 0.0485, 0.7829], ["C", "2i", 0.219, 0.6231, 0.5398], ["C", "2i", 0.229, 0.118, 0.5672], ["C", "2i", 0.2915, 0.6579, 0.2868], ["C", "2i", 0.3305, -0.0043, 0.7817], ["C", "2i", 0.3686, 0.5796, 0.3619], ["C", "2i", 0.4118, 0.0032, 0.6751], ["O", "2i", 0.0459, 0.2421, 0.107], ["O", "2i", 0.1384, 0.4627, 0.9617], ["O", "2i", 0.0947, 0.7832, 0.2716], ["O", "2i", 0.1173, 0.0497, 0.8735], ["O", "2i", 0.308, 0.7775, 0.0131], ["O", "2i", 0.3884, 0.3853, 0.8734], ["O", "2i", 0.4302, 0.2554, 0.0979], ["O", "2i", 0.4683, 0.0414, 0.3348], ["O", "2i", 0.471, 0.5179, 0.3238], ["N", "2i", 0.1496, 0.7006, 0.464], ["N", "2i", 0.1577, 0.1134, 0.6756], ["N", "2i", 0.3301, 0.5688, 0.488], ["N", "2i", 0.3544, 0.0641, 0.5704], ["H", "2i", 0.0065, 0.7216, 0.8208], ["H", "2i", 0.0519, 0.4013, 0.8834], ["H", "2i", 0.0901, 0.3302, 0.0734], ["H", "2i", 0.0587, 0.1505, 0.6768], ["H", "2i", 0.0569, 0.7327, 0.4956], ["H", "2i", 0.2332, 0.4485, 0.9304], ["H", "2i", 0.2298, 0.6774, 0.9829], ["H", "2i", 0.3195, 0.6722, 0.1896], ["H", "2i", 0.3088, 0.3039, 0.8027], ["H", "2i", 0.3662, 0.9424, 0.8604], ["H", "2i", 0.391, 0.5177, 0.5484], ["H", "2i", 0.4121, 0.3039, 0.0229], ["H", "2i", 0.4078, 0.0625, 0.4857], ["H", "2i", 0.4544, 0.4325, 0.8153], ["H", "2i", 0.3911, 0.7658, -0.0368], ["H", "2i", 0.4566, 0.3367, 0.1837], ["S", "2i", 0.1708, 0.5944, 0.6876], ["S", "2i", 0.1664, 0.194, 0.4405]], "relaxed_in": "r²SCAN+rVV10", "starting_structure": "a measured one from the Crystallography Open Database"}, "values": {"band_gap_eV": 3.96, "gap_type": "indirect", "valence_top_at": "zone-boundary point k = (0, 0, 0.5)", "conduction_bottom_at": "Γ", "least_direct_gap_eV": 3.99, "least_direct_gap_at": "Γ", "band_gap_with_spin_orbit_eV": 3.96}, "ground_state": {"method": "r²SCAN+rVV10", "program": "dft", "energy_above_hull_meV_per_atom": 99, "band_gap_eV": 3.2, "magnetic_order": "none"}, "notes_on_the_results": {"notes": ["Spin–orbit coupling doesn't change the gap in r²SCAN on this structure, and so is taken not to change HSE06's.", "The remaining notes are on the crystal's structure and ground state.", "The crystal's relaxation moved far from the starting structure.", "Its volume ends 6% smaller than in the measured structure from which it began. The calculation leaves out thermal and zero-point expansion."]}, "run_times": {"this_property": ["HSE06 single point with band energies (80 atoms, 8 k-points, bands at 4 k-points): 42 s on 32 vCPUs (AMD EPYC).", "r²SCAN single point, 2 runs (80 atoms): 13 s (18 k-points) and 26 s (60 k-points) on 16 vCPUs (AMD EPYC).", "r²SCAN single point with band energies, 2 runs (80 atoms, 18 k-points): 19 s (bands at 15 k-points) and 54 s (bands at 69 k-points) on 16 vCPUs (AMD EPYC).", "r²SCAN+SOC single point with band energies (80 atoms, 18 k-points, with a search for the band edges over many further k-points): 55 s on 16 vCPUs (AMD EPYC).", "Together these used 67 vCPU-minutes.", "Of these, the runs added for a study of the band edges with spin–orbit coupling (methods run: r²SCAN, r²SCAN+SOC) used 45 vCPU-minutes.", "A calculation may also rest on runs that weren't added for it."]}}